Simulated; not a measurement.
{"formula": "Mg2SnSe4", "space_group": "Pnma", "property": "surface energy and band edges", "of": {"face": "(0 1 0)", "termination": "half a plane of MgSe2, with MgSnSe2 at 1.96 Å beneath it as cut"}, "method": {"name": "r²SCAN+rVV10 on a slab, with HSE06 for the band edges that are marked so", "program": "dft", "known_error": "In our tests on ten faces, ionisation energies were on average 0.4 eV off in HSE06 and 0.8 in r²SCAN, and up to 1.1 and 1.7 too low (MgO), and seven faces' affinities 0.3 and 0.4 eV off on average, and up to 0.9 and 1.2; the surface energy is untested."}, "notes": ["The band edges are the crystal's own, and leave out the face's states in the gap.", "The cut leaves half of one plane on each side, and a face that ends in a whole plane can have very different values.", "The cut breaks 11.3 Mg–Se (2.67 to 2.78 Å) bonds per nm², for the two new faces together.", "The slab is bare and stoichiometric. A learned potential (PET-OMat) chose its cut and starting positions, from which r²SCAN+rVV10 relaxed it, with its middle held. A reconstruction may have been missed.", "The remaining notes are on the crystal's structure and ground state.", "The gap in r²SCAN+rVV10 is typically 20 to 30% too narrow, by our tests.", "With spin–orbit coupling a gap in r²SCAN+rVV10 is usually too narrow, so it needn't be nearer the real one than the gap without."], "caution": "Some of these results are doubtful; see the notes after them.", "values": {"surface_energy_J_per_m2": 0.69, "ionisation_energy_eV": 5.83, "electron_affinity_eV": 3.97, "ionisation_energy_hse06_eV": 6.12, "electron_affinity_hse06_eV": 3.75, "gap_at_face_eV": 1.27, "filled_surface_states_above_valence_top_eV": 0.59, "tensile_surface_stress_averaged_over_directions_N_per_m": -0.2, "outer_atoms_move_out_from_slab_middle_A": {"Se": {"least": -0.3, "greatest": -0.11}, "Mg": -0.34}}, "structure": {"cell": {"a": 13.61, "b": 7.88, "c": 6.517}, "sites": [["Mg", "4a", 0, 0, 0], ["Mg", "4c", 0.2314, 0.25, 0.5006], ["Sn", "4c", 0.4116, 0.25, 0.92], ["Se", "4c", 0.0782, 0.25, 0.7562], ["Se", "4c", 0.4076, 0.25, 0.3032], ["Se", "8d", 0.1694, 0.5018, 0.239]], "relaxed_in": "r²SCAN+rVV10", "starting_structure": "a calculated one from the Materials Project", "slab": {"atoms": 84, "thickness_A": 23.6, "surface_cell": {"a": 6.52, "b": 13.61, "gamma": 90.0}}}, "ground_state": {"method": "r²SCAN+rVV10", "program": "dft", "energy_above_hull_meV_per_atom": 11, "magnetic_order": "none"}, "notes_on_the_results": {"notes": ["The values leave out spin–orbit coupling, which takes the crystal's gap from 1.86 to 1.74 eV, and can move both band edges.", "Another cut of this face, which the learned potential puts about as low or lower, wasn't calculated to the end or failed a check.", "The remaining notes are on the crystal's structure and ground state.", "The ground state's band edges weren't searched for again with spin–orbit coupling, so its gap with that may be too wide."]}, "run_times": {"this_property": ["The learned potential PET-OMat, first guess at the structure, which DFT may not use (28 atoms): 9 s on 4 vCPUs (AMD EPYC).", "The learned potential PET-OMat, screening and relaxations of candidate slabs, 3 runs (at most 128 atoms): from 1.8 min (1 face) to 8.8 min (13 faces) on 16 vCPUs (AMD EPYC), summing to 13 min.", "r²SCAN+rVV10 relaxation in a fixed cell (28 atoms, 9 k-points, cell with vacuum, 6 steps): 24 s on 16 vCPUs (AMD EPYC).", "r²SCAN+rVV10 single point (28 atoms, 12 k-points, cell with vacuum): 16 s on 16 vCPUs (AMD EPYC).", "r²SCAN+rVV10 single point, 2 runs (28 atoms): 22 s (24 k-points) and 48 s (32 k-points) on 4 vCPUs (Intel Xeon 6975P-C).", "r²SCAN+rVV10 relaxation in a fixed cell, 6 runs (cell with vacuum): from 53 s (56 atoms, 9 k-points, 6 steps) to 4.8 min (168 atoms, 4 k-points, 7 steps) on 16 vCPUs (AMD EPYC), summing to 12 min.", "r²SCAN+rVV10 single point, 9 runs: from 14 s (56 atoms, 2 k-points, cell with vacuum) to 2.8 min (168 atoms, 4 k-points, cell with vacuum) on 16 vCPUs (AMD EPYC), summing to 8.9 min.", "r²SCAN+rVV10 single point (28 atoms, 4 k-points, cell with vacuum): 29 s on 4 vCPUs (AMD EPYC).", "r²SCAN+rVV10 single point with band energies, 3 runs (cell with vacuum): from 1.8 min (56 atoms, 12 k-points, bands at 16 k-points) to 11 min (168 atoms, 4 k-points, bands at 14 k-points) on 16 vCPUs (AMD EPYC), summing to 16 min.", "r²SCAN+rVV10 single point with band energies (28 atoms, 18 k-points, bands at 1 k-point): 29 s on 4 vCPUs (AMD EPYC).", "HSE06 single point with band energies (28 atoms, 18 k-points, bands at 1 k-point): 39 s on 32 vCPUs (AMD EPYC).", "HSE06 single point, 3 runs (cell with vacuum): from 40 s (28 atoms, 4 k-points) to 4.1 min (112 atoms, 1 k-point) on 16 vCPUs (AMD EPYC), summing to 6.2 min.", "Together these used 16 vCPU-hours.", "These runs were for 4 cuts of its faces together."]}}